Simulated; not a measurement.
{"material": "amorphous SiO₂/largely crystalline HfO₂ with an oxide layer of 75% Sn and 25% Nb", "family": "dipole layers between amorphous silica and largely crystalline hafnia", "design": {"dopant": "Sn", "codopant": "Nb", "share": 25}, "added_cations_1e14_per_cm2": {"Nb": 1.81, "Sn": 5.44}, "method": "Learned potentials made this structure. NEP89 quenched the two films, and PET-MAD relaxed them, and then, with every mass set to 25 u, melted the middle of the stack at 5000 K, held it at 3200 K for 4.5 ps, cooled it to 1400 K in 9 ps and then to 100 K, and relaxed it. r²SCAN at 500 eV (PAW, Γ point, dipole correction) then relaxed it for up to 12 steps, towards 0.12 eV/Å. Atoms tagged 0 stayed where the potentials put them, and those tagged 2 moved as one body. The undoped stacks' and crystalline oxides' values were calculated beforehand in the DFT code, with the same PAW files. A threshold shift is the vacuum step of a blank, which is the same stack with a layer of HfO₂, less this stack's.", "check_against_measurements": "This method missed its check: for six elements, differences between mean shifts were 0.32 V off, where 0.25 was allowed and predicting no change gives 0.44. That supports a large change's direction, and not its size. The other quantities are unchecked. No measured shift was compared for Nb. No measured shift was compared for Sn.", "limits": "There is no silicon channel, gate metal or fixed charge, and the layer was put at the interface by hand. The potentials have no explicit long-range electrostatics. PET-MAD's energies favour large dipoles more than r²SCAN's do, so it probably exaggerates differences between layers. The slab's free faces can set its gap. The melt's height is fixed by an assumed volume for each oxide, which the added thickness mostly repeats.", "note": "This is one small glass. Its step scatters from glass to glass by 0.6 to 1.2 V, depending on the layer, so only the mean of many is a prediction. A state's shares are as the DFT code divides it among the atoms, and another division would give other shares.", "zero_of_the_shifts": "The blank only adds HfO₂ to HfO₂, which should shift nothing, yet its vacuum step lies 0.26 ± 0.05 V from that of the stack with no layer, for an unknown cause. So the zero of these shifts is unsure by about that much, and those from the blank were mostly more negative than the measured ones. This layer's mean shift is negative from the blank and positive from the stack with no layer, so the calculation doesn't show which way it moves a threshold.", "threshold_shift_of_all_cells_V": {"mean": -0.129, "standard_error": 0.076, "cells": 112, "mean_from_the_stack_with_no_layer": 0.129}, "r2SCAN": {"vacuum_step_hafnia_less_silica_eV": -1.855, "slab_gap_eV": 3.133, "highest_filled_state_shares": {"Si": 0.01, "O": 0.96, "Hf": 0.0, "Sn": 0.02, "Nb": 0.0}, "lowest_empty_state_shares": {"Si": 0.01, "O": 0.51, "Hf": 0.04, "Sn": 0.29, "Nb": 0.15}, "threshold_shift_V": 0.329, "largest_force_left_eV_per_angstrom": 0.092, "dopants": {"Nb": {"effective_coordination_number": 4.3, "oxygen_bond_angstrom": 1.89, "share_of_its_oxygens_on_Si": 0.11, "share_of_its_oxygens_on_Hf": 0.44}, "Sn": {"effective_coordination_number": 4.94, "oxygen_bond_angstrom": 2.021, "share_of_its_oxygens_on_Si": 0.33, "share_of_its_oxygens_on_Hf": 0.52}}, "Si_O_Si_bridges": 43, "oxygens_on_one_Si": 10, "O_O_bonds": 0}, "structure_from_the_learned_potentials": {"cell_angstrom": [10.5, 10.5, 30.0], "elements": "Si Si O O Si O Si O Si Si O O O O O O Si O O Si O O Si O O O O O Si O O O O Si O O Si Si O O Si O Si Si O O Si Si O O O O O O Si O O O O O O O Si O O Si O Si Si O O Si O O O Hf Hf O Hf Hf O Hf Hf O O O O O O Hf O O O O O O O O O Hf Hf O O O Hf Hf O O O Hf O O O O Hf O Hf O O Hf Hf O Hf Hf Hf Hf O O O O O Hf O Hf O O O O O Hf O O O Hf O Sn O O O O O O Sn O Sn O Sn O O O O O Nb Sn Sn O O Nb O", "tags": "1010111100011110001000011011000000011001111000111010100111000110000100011122122211121221221112212221211211121222212111221211212111222211212111221111111111111111111111111", "positions_angstrom": [[10.396, 5.092, 11.165], [3.743, 7.962, 6.473], [2.294, 6.166, 14.231], [6.683, 7.696, 8.368], [2.176, 6.671, 12.654], [1.279, 7.886, 9.758], [7.379, 10.163, 11.874], [2.691, 5.586, 9.458], [7.82, 4.75, 7.526], [2.595, 2.684, 7.803], [5.491, 1.182, 6.64], [3.178, 3.792, 13.122], [5.488, 5.155, 12.764], [3.607, 0.563, 13.564], [6.557, 9.872, 10.499], [7.615, 5.301, 9.045], [2.109, 6.927, 8.783], [10.08, 1.79, 8.639], [6.083, 6.778, 10.791], [6.416, 6.373, 9.253], [4.412, 10.348, 8.602], [3.906, 3.559, 8.122], [4.159, 0.345, 7.065], [6.139, 0.124, 12.949], [3.591, 6.667, 11.851], [9.396, 4.462, 7.363], [5.336, 2.527, 12.669], [4.436, 0.739, 11.023], [6.806, 7.455, 6.757], [1.114, 6.364, 7.651], [6.284, 1.548, 9.136], [2.072, 2.208, 9.239], [2.573, 7.153, 5.621], [4.028, 4.717, 9.243], [5.128, 5.672, 8.59], [9.778, 6.3, 10.28], [10.143, 7.823, 9.828], [6.64, 1.864, 7.571], [7.368, 5.939, 6.501], [0.164, 3.82, 10.208], [9.626, 3.895, 13.771], [9.387, 4.664, 12.368], [9.925, 1.105, 12.406], [9.496, 8.738, 6.829], [3.752, 9.564, 6.173], [1.523, 3.654, 7.129], [4.773, 1.018, 12.583], [0.556, 2.298, 9.831], [4.4, 4.042, 10.672], [0.493, 5.216, 5.434], [1.248, 5.599, 11.862], [6.892, 3.44, 7.294], [0.443, 4.328, 14.662], [9.544, 8.254, 8.39], [1.056, 6.641, 6.059], [9.601, 8.804, 10.976], [10.386, 10.392, 13.346], [8.443, 0.851, 11.734], [3.296, 7.754, 8.038], [2.926, 1.389, 6.912], [8.011, 1.134, 7.173], [8.32, 4.065, 14.754], [4.565, 3.906, 12.292], [10.473, 7.84, 5.876], [5.292, 7.533, 6.141], [9.605, 1.288, 7.145], [10.063, 10.273, 6.763], [5.411, 0.343, 9.791], [0.107, 3.94, 6.425], [7.954, 8.522, 6.286], [10.096, 2.412, 6.037], [5.186, 6.635, 12.156], [3.228, 4.033, 18.695], [8.64, 9.291, 20.519], [1.997, 4.129, 22.75], [8.717, 0.628, 24.131], [7.208, 2.38, 19.171], [4.716, 7.634, 22.556], [3.47, 0.63, 24.141], [6.131, 2.38, 23.031], [2.475, 9.69, 16.728], [1.939, 9.645, 18.612], [1.91, 2.405, 19.283], [9.968, 4.133, 22.545], [0.64, 2.351, 20.899], [9.967, 0.631, 22.549], [4.766, 2.384, 24.507], [3.169, 0.865, 18.79], [4.716, 0.634, 22.553], [0.884, 5.88, 23.031], [5.764, 4.302, 18.953], [5.784, 9.437, 20.897], [5.891, 0.679, 18.943], [9.965, 7.632, 22.546], [1.996, 7.632, 22.751], [2.703, 2.163, 15.78], [10.014, 2.383, 24.505], [7.574, 9.381, 24.555], [7.574, 5.876, 24.56], [7.154, 9.556, 19.186], [6.131, 9.38, 23.033], [7.342, 2.753, 17.106], [5.842, 5.841, 20.937], [2.324, 2.381, 24.567], [10.005, 7.673, 20.399], [9.793, 0.628, 20.433], [0.68, 4.083, 18.958], [2.325, 9.381, 24.566], [0.648, 0.725, 18.86], [3.469, 7.631, 24.143], [7.246, 0.63, 22.74], [4.716, 4.138, 22.556], [1.996, 0.631, 22.753], [3.28, 5.864, 20.612], [0.883, 2.38, 23.035], [5.85, 2.422, 20.825], [2.594, 4.003, 14.982], [8.367, 4.306, 18.776], [10.015, 9.377, 24.506], [8.72, 7.627, 24.132], [9.777, 4.2, 20.44], [7.573, 2.378, 24.554], [4.486, 0.617, 20.373], [4.539, 7.547, 20.355], [0.882, 9.38, 23.034], [1.903, 5.809, 18.952], [7.246, 4.131, 22.741], [1.064, 7.707, 18.914], [8.634, 2.515, 20.643], [3.297, 2.414, 20.759], [7.243, 7.628, 22.747], [3.469, 4.13, 24.142], [10.015, 5.878, 24.502], [8.719, 4.128, 24.13], [9.396, 5.739, 16.614], [3.802, 6.734, 18.369], [4.766, 5.881, 24.517], [8.378, 0.755, 18.99], [2.323, 5.881, 24.562], [4.419, 4.13, 20.524], [0.627, 9.438, 20.864], [0.662, 5.902, 20.8], [4.768, 9.383, 24.512], [6.129, 5.878, 23.039], [7.485, 7.688, 15.338], [10.099, 8.518, 12.892], [0.43, 1.397, 11.164], [10.437, 8.188, 16.303], [3.407, 9.193, 19.992], [4.371, 4.493, 15.702], [9.83, 2.347, 13.42], [1.542, 8.141, 12.671], [6.358, 8.968, 14.382], [7.917, 9.02, 12.933], [0.602, 6.344, 15.451], [5.388, 7.808, 13.201], [4.627, 5.181, 17.451], [9.85, 6.938, 14.008], [6.172, 7.655, 19.104], [8.667, 5.934, 20.818], [1.841, 5.504, 16.794], [6.665, 5.676, 17.049], [8.705, 7.804, 16.763], [7.245, 5.949, 19.404], [3.488, 0.372, 15.542], [8.739, 7.294, 18.699], [5.262, 9.951, 15.682], [7.974, 4.404, 16.58], [7.873, 9.35, 17.308]]}, "structure_after_r2SCAN": {"cell_angstrom": [10.5, 10.5, 30.0], "elements": "Si Si O O Si O Si O Si Si O O O O O O Si O O Si O O Si O O O O O Si O O O O Si O O Si Si O O Si O Si Si O O Si Si O O O O O O Si O O O O O O O Si O O Si O Si Si O O Si O O O Hf Hf O Hf Hf O Hf Hf O O O O O O Hf O O O O O O O O O Hf Hf O O O Hf Hf O O O Hf O O O O Hf O Hf O O Hf Hf O Hf Hf Hf Hf O O O O O Hf O Hf O O O O O Hf O O O Hf O Sn O O O O O O Sn O Sn O Sn O O O O O Nb Sn Sn O O Nb O", "tags": "1010111100011110001000011011000000011001111000111010100111000110000100011122122211121221221112212221211211121222212111221211212111222211212111221111111111111111111111111", "positions_angstrom": [[10.451, 5.148, 11.086], [3.743, 7.962, 6.473], [2.361, 6.299, 14.119], [6.683, 7.696, 8.368], [2.209, 6.785, 12.542], [1.297, 7.91, 9.747], [7.394, 10.235, 11.827], [2.692, 5.586, 9.453], [7.82, 4.75, 7.526], [2.595, 2.684, 7.803], [5.491, 1.182, 6.64], [3.198, 3.867, 13.101], [5.487, 5.221, 12.758], [3.611, 0.656, 13.55], [6.565, 9.895, 10.477], [7.615, 5.301, 9.045], [2.109, 6.927, 8.783], [10.08, 1.79, 8.639], [6.127, 6.813, 10.79], [6.416, 6.373, 9.253], [4.412, 10.348, 8.602], [3.906, 3.559, 8.122], [4.159, 0.345, 7.065], [6.146, 0.19, 12.905], [3.634, 6.78, 11.765], [9.396, 4.462, 7.363], [5.356, 2.588, 12.663], [4.444, 0.781, 11.009], [6.806, 7.455, 6.757], [1.114, 6.364, 7.651], [6.284, 1.548, 9.136], [2.072, 2.208, 9.239], [2.573, 7.153, 5.621], [4.028, 4.717, 9.243], [5.128, 5.672, 8.59], [9.772, 6.371, 10.282], [10.164, 7.876, 9.815], [6.64, 1.864, 7.571], [7.368, 5.939, 6.501], [0.219, 3.913, 10.085], [9.686, 3.997, 13.718], [9.461, 4.653, 12.268], [9.902, 1.216, 12.424], [9.496, 8.738, 6.829], [3.752, 9.564, 6.173], [1.523, 3.654, 7.129], [4.78, 1.089, 12.556], [0.555, 2.358, 9.806], [4.421, 4.059, 10.666], [0.493, 5.216, 5.434], [1.293, 5.675, 11.794], [6.892, 3.44, 7.294], [0.498, 4.448, 14.608], [9.544, 8.254, 8.39], [1.056, 6.641, 6.059], [9.631, 8.909, 10.916], [10.377, 10.481, 13.328], [8.433, 0.948, 11.73], [3.296, 7.754, 8.038], [2.926, 1.389, 6.912], [8.011, 1.134, 7.173], [8.368, 4.333, 14.636], [4.589, 3.964, 12.279], [10.473, 7.84, 5.876], [5.292, 7.533, 6.141], [9.605, 1.288, 7.145], [10.063, 10.273, 6.763], [5.407, 0.352, 9.78], [0.107, 3.94, 6.425], [7.954, 8.522, 6.286], [10.096, 2.412, 6.037], [5.212, 6.701, 12.139], [3.334, 4.383, 18.543], [8.777, 9.644, 20.316], [2.145, 4.506, 22.578], [8.865, 1.005, 23.96], [7.31, 2.758, 19.033], [4.863, 8.011, 22.384], [3.618, 1.008, 23.969], [6.279, 2.757, 22.859], [2.535, 9.905, 16.694], [2.017, 9.974, 18.588], [2.03, 2.749, 19.111], [10.116, 4.51, 22.373], [0.768, 2.717, 20.733], [10.114, 1.008, 22.377], [4.914, 2.761, 24.336], [3.27, 1.182, 18.676], [4.864, 1.011, 22.381], [1.032, 6.258, 22.859], [5.86, 4.614, 18.803], [5.938, 9.815, 20.72], [5.996, 1.054, 18.763], [10.113, 8.009, 22.374], [2.144, 8.009, 22.579], [2.8, 2.362, 15.796], [10.162, 2.76, 24.334], [7.722, 9.758, 24.383], [7.722, 6.253, 24.388], [7.283, 9.946, 18.997], [6.279, 9.758, 22.861], [7.471, 3.074, 16.976], [5.982, 6.207, 20.756], [2.471, 2.758, 24.395], [10.114, 8.016, 20.237], [9.908, 1.007, 20.262], [0.788, 4.434, 18.809], [2.472, 9.758, 24.394], [0.743, 1.094, 18.701], [3.616, 8.008, 23.971], [7.394, 1.007, 22.568], [4.864, 4.515, 22.384], [2.144, 1.008, 22.581], [3.41, 6.228, 20.455], [1.031, 2.757, 22.863], [5.973, 2.782, 20.679], [2.656, 4.179, 14.946], [8.458, 4.662, 18.646], [10.163, 9.754, 24.334], [8.868, 8.004, 23.96], [9.894, 4.56, 20.285], [7.721, 2.755, 24.382], [4.616, 0.973, 20.217], [4.676, 7.897, 20.183], [1.03, 9.757, 22.862], [2.012, 6.153, 18.794], [7.394, 4.508, 22.569], [1.155, 8.037, 18.758], [8.754, 2.879, 20.493], [3.417, 2.774, 20.595], [7.391, 8.006, 22.576], [3.616, 4.507, 23.97], [10.163, 6.255, 24.331], [8.867, 4.505, 23.958], [9.499, 6.015, 16.507], [3.925, 7.071, 18.2], [4.914, 6.258, 24.345], [8.481, 1.132, 18.839], [2.471, 6.258, 24.39], [4.528, 4.48, 20.369], [0.774, 9.808, 20.664], [0.788, 6.255, 20.636], [4.916, 9.76, 24.34], [6.277, 6.255, 22.867], [7.594, 7.931, 15.288], [10.12, 8.624, 12.818], [0.404, 1.558, 11.199], [10.606, 8.424, 16.032], [3.534, 9.534, 19.904], [4.449, 4.691, 15.609], [9.797, 2.415, 13.497], [1.562, 8.248, 12.575], [6.37, 9.092, 14.316], [7.926, 9.085, 12.865], [0.67, 6.523, 15.299], [5.396, 7.839, 13.238], [4.724, 5.502, 17.298], [9.88, 6.995, 13.856], [6.317, 8.025, 18.924], [8.778, 6.302, 20.668], [1.931, 5.749, 16.665], [6.721, 5.994, 16.898], [8.892, 8.117, 16.615], [7.366, 6.311, 19.232], [3.568, 0.562, 15.53], [8.898, 7.584, 18.534], [5.332, 10.118, 15.636], [8.046, 4.729, 16.434], [8.121, 9.686, 17.168]]}, "run_times": ["melt and quench of 2 cells with the learned potential PET-MAD, 64 runs (169 atoms): 3,264 to 5,570 s each on 4 vCPUs (AMD EPYC, Intel Xeon).", "r²SCAN relaxation, 126 runs (169 atoms): 157 to 1,310 s each on 16 vCPUs (AMD EPYC, Intel Xeon).", "HSE06 single point, 3 runs (169 atoms): 434 to 859 s each on 16 vCPUs (AMD EPYC, Intel Xeon)."]}